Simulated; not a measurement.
{"formula": "VFeSi", "space_group": "Amm2", "property": "magnetic moments under pressure", "method": {"name": "r²SCAN, from cells of slightly less and more volume with the shape and atoms relaxed, at 0 K", "program": "dft", "known_error": "In our tests of r²SCAN on three strongly magnetic metals, the net moment's fall with pressure was within 12% of the measured one in two of them, but three times too small in YFe₂, and in 29 crystals whose d ln m/d ln V was 1 or more, another meta-GGA found no magnetic order in half, and typically differed by a factor of two in the rest."}, "notes": ["The remaining notes are on the crystal's structure and ground state.", "r²SCAN puts the magnetic metals Cr, Fe and Co too low in energy beside many of their compounds, so one that has been made can seem unstable, most of all where that element is among its competing phases.", "r²SCAN can give a metal moments that are too large, or that the real one lacks, and can choose the wrong order."], "caution": "The crystal's structure or ground state is in some doubt; see the notes after the results.", "structure": {"cell": {"a": 3.245, "b": 10.84, "c": 6.263}, "sites": [["V", "2a", 0, 0, 0], ["V", "4d", 0, 0.2026, 0.3899], ["Fe", "2b", 0.5, 0, 0.3374], ["Fe", "4e", 0.5, 0.1315, 0.7185], ["Si", "2a", 0, 0, 0.5948], ["Si", "4e", 0.5, 0.165, 0.0912]], "relaxed_in": "r²SCAN", "starting_structure": "a calculated one from the Alexandria database"}, "values": {"log_moment_slope_with_log_volume": 1.86, "hydrostatic_bulk_modulus_GPa": 179}, "ground_state": {"method": "r²SCAN", "program": "dft", "energy_above_hull_meV_per_atom": 16, "magnetic_order": "antiferromagnetic"}, "notes_on_the_results": {"notes": ["With 2% less and more volume (steps of 0.02 in ln V), and the shape and atoms relaxed, in the same magnetic order, the pressure changes by +3.76 and −3.42 GPa, which is a bulk modulus of 179 GPa. Each 1% of volume changes a by 0.42%, b by 0.28% and c by 0.29%.", "The integral of the spin density's size, which is 0.89 μB per atom, changes by −3.71% when squeezed and by +3.73% when stretched, so d ln m/d ln V is 1.86.", "The remaining notes are on the crystal's structure and ground state.", "The crystal's structure is within 0.1 Å of space group P-62m.", "The crystal's relaxation began in space group Ima2 with 18 atoms in the primitive cell, and ended within 0.03 Å of the higher symmetry of space group Amm2.", "Learned potentials relaxed some other structures of this formula and put them higher, and DFT didn't calculate them, so one may still be lower."]}, "run_times": {"this_property": ["r²SCAN relaxation in a fixed cell, 6 runs (36 atoms, 192 k-points, spin-polarised): from 1.8 min (2 steps) to 9.0 min (5 steps) on 16 vCPUs, summing to 26 min."]}}